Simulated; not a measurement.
{"formula": "YZrNi4", "space_group": "F-43m", "property": "electric field gradients and quadrupole couplings", "method": {"name": "r²SCAN", "program": "our DFT code", "known_error": "In our tests on 74 crystals, 83 quadrupole couplings of various elements lay typically 10% from the measured ones, and within 25% four times in five, though small ones can be far off."}, "notes": ["The gradients are for atoms at rest. Vzz is the tensor's principal value of largest size. A coupling is the size of eQVzz/h, for the isotope's tabulated quadrupole moment Q (Stone, IAEA, INDC(NDS)-0833, 2021).", "The gradient at Ni is less sure than the known error says. In our repeats of gradients over 0.3 × 10²¹ V/m² that passed our other checks, our DFT code's and VASP's sizes differed by over a quarter at 17 of 48 sites of Ni and 12 of 44 of Ir, against 4% of all others."], "values": {"sites": {"Y": {"Vzz_1e21_V_per_m2": 0.0}, "Zr": {"Vzz_1e21_V_per_m2": 0.0}, "Ni": {"Vzz_1e21_V_per_m2": -3.03, "asymmetry": 0.0, "Vzz_axis": "along ⟨111⟩", "isotope": "61Ni", "quadrupole_coupling_size_MHz": 11.9, "highest_NQR_line_MHz": 5.94}}}, "structure": {"cell": {"a": 7.016}, "sites": [["Y", "4a", 0, 0, 0], ["Zr", "4c", 0.25, 0.25, 0.25], ["Ni", "16e", 0.6246, 0.6246, 0.6246]], "relaxed_in": "r²SCAN", "starting_structure": "a calculated one from the Alexandria database"}, "ground_state": {"method": "r²SCAN", "program": "our DFT code", "energy_above_hull_meV_per_atom": 76, "magnetic_order": "none"}, "notes_on_the_results": {"notes": ["Among the atoms of Ni, Vzz lies along 4 different directions.", "By Löwdin's projections, Ni's d orbitals hold 8.82 electrons, and dxy + dx²−y² − (dxz + dyz)/2 − dz² is +0.04, with z along the axis of Vzz. These counts move charge from anions to cations, so they compare only between sites with like neighbours, and to about 0.03 electron. A positive imbalance makes Vzz more positive, but uneven p orbitals, which aren't counted, often outweigh it."]}, "run_times": {"this_property": ["Our DFT code, r²SCAN single point with electric field gradients, 2 runs (6 atoms): 27 s (13×13×13 k-mesh) and 55 s (17×17×17 k-mesh) on 4 vCPUs (Intel Xeon).", "Our DFT code, r²SCAN single point (6 atoms, 1,024 k-points): 21 s on 4 vCPUs (Intel Xeon).", "Together these used 6.9 vCPU-minutes."]}}